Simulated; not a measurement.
{"formula": "C10H14B2CdCl4N2O4", "space_group": "P-1", "property": "point defect", "of": {"defect": "H vacancy", "site": ["H", "2i", 0.4707, 0.5243, 0.897]}, "method": {"name": "r²SCAN+rVV10 supercell at one k-point, searched from several starting structures in PBEsol, corrected for its size, and set against HSE06's band edges", "program": "VASP 6.6.1, with our DFT code for the band edges and the permittivity, and pydefect 0.10.1 for the correction"}, "notes": ["The remaining notes are on the crystal's structure and ground state.", "The gap in r²SCAN+rVV10 is typically 20 to 30% too narrow, by our tests."], "caution": "Some of these results are doubtful; see the notes after them.", "structure": {"cell": {"a": 3.756, "b": 7.839, "c": 14.106, "alpha": 84.73, "beta": 81.66, "gamma": 79.11}, "sites": [["N", "2i", 0.4742, 0.3855, 0.7794], ["H", "2i", 0.0525, 0.0433, 0.3113], ["H", "2i", 0.1099, 0.1098, 0.5451], ["H", "2i", 0.3062, 0.5107, 0.4519], ["H", "2i", 0.3257, 0.2248, 0.2034], ["H", "2i", 0.399, 0.2821, 0.8232], ["H", "2i", 0.4707, 0.5243, 0.897], ["H", "2i", 0.5124, 0.7512, 0.3394], ["Cd", "1a", 0, 0, 0], ["B", "2i", 0.1851, 0.1916, 0.409], ["C", "2i", 0.3037, 0.345, 0.3378], ["C", "2i", 0.3574, 0.4962, 0.3755], ["C", "2i", 0.3621, 0.3369, 0.2381], ["C", "2i", 0.4678, 0.6306, 0.3156], ["C", "2i", 0.4767, 0.4737, 0.1805], ["O", "2i", 0.0696, 0.0523, 0.3799], ["O", "2i", 0.198, 0.2047, 0.5034], ["Cl", "2i", 0.0953, 0.0449, 0.8088], ["Cl", "2i", 0.3858, 0.2373, 0.0027]], "relaxed_in": "r²SCAN+rVV10", "starting_structure": "a measured one from the Crystallography Open Database"}, "values": {"host_band_gap_eV": 3.58, "stable_charges": null, "transition_levels": [{"charges": "+1/0", "above_valence_band_eV": null, "below_conduction_band_eV": null}, {"charges": "0/-1", "above_valence_band_eV": null, "below_conduction_band_eV": null}], "formation_energy_with_fermi_level_at_valence_band_top_eV": {"+1": -0.35, "0": null, "-1": 5.46}, "formation_energy_with_fermi_level_in_mid_gap_eV": null, "growth_for_these_energies": {"chemical_potentials_from_elements_at_0_K_eV": {"H": -0.32}, "in_equilibrium_with": ["the phases into which the crystal would decompose, in its place", "elemental C", "solid CH₄ from the Materials Project"]}, "unpaired_electrons": {"+1": 0, "0": 1, "-1": 0}}, "ground_state": {"method": "r²SCAN+rVV10", "program": "our DFT code", "energy_above_hull_meV_per_atom": 184, "magnetic_order": "none"}, "notes_on_the_results": {"notes": ["Charges from +3 to −1 were calculated, in a supercell of 111 atoms whose images lie 9.3 Å apart. There, at one mean-value k-point, away from Γ, VASP relaxed eleven defect structures with PBEsol, and then, with r²SCAN+rVV10, the best at each charge that the defect held. A relaxation stops, often at its first step in the second functional, once it is predicted to gain under 4 meV more in the first or 8 meV in the second, and that gain is counted. One that runs out of steps may have up to 50 meV left. The size correction (after Kumagai and Oba) uses a static permittivity of 4.4 to 6.0 by axis. Of two sites it is on the one that is lowest at a charge of +1, by 3.59 eV in PBEsol. Its other charges were started only there, and on another site its levels may differ. Of the seven sites that H has, only three were calculated.", "Aligned by the mean electrostatic potential, HSE06's valence-band top lies 0.53 eV below r²SCAN+rVV10's, and its conduction-band bottom 0.39 eV above r²SCAN+rVV10's, whose gap is 2.65 eV with the supercell's settings. Unless it is said below, a deep level stays put while those edges move, so its depth changes by that edge's shift.", "The charges' crossing (+1/−1) lies 2.90 eV above the valence-band top.", "At a charge of +1, one Cl atom nearby moves 1.8 Å towards the site, and then has 1 C at 1.70 Å. At a charge of −1, its nearest C (at first 1.08 Å away) moves by under 0.05 Å on average. At a charge of 0 the defect has the localised electron. 25% of its orbital is on one N, with 48% in all on three C and 6% on one B, up to 4.3 Å away. The N's bond to H, of 1.03 Å, shortens by 0.02 Å, and its 2 bonds to C, of 1.34 Å, lengthen by 0.03 Å.", "By these energies the crystal can't form from Cl₂, H₂, N₂ and O₂ at 1000 K and 1 bar (−1.20 eV for Cl, −0.71 eV for H, −1.03 eV for N and −1.10 eV for O), so, of the growths that its competing phases allow, the one that needs the least of those gases is taken, whether or not it is the best. These energies put the crystal 184 meV per atom above its competing phases of other formulas, so it is taken as level with them, which narrows the chemical potentials' range or fixes them.", "The following capture's numbers are only for information, and aren't settled, since the energy of one of its two charges isn't. At a charge of 0 the defect can capture a hole from the valence-band top, which frees 2.53 eV. The atoms then move, by 2.2 amu^½ Å in mass-weighted distance, and give 0.55 eV to phonons, so the emission peaks at 1.98 eV. Of that relaxation, 0.16 eV is the correction for the cell's size, mostly for the ions' polarisation beyond it. The motion and its forces are only those within the cell. By the forces that set off that motion, the phonons' mean energy is 162 meV, and so the Huang–Rhys factor is 3.4. That makes the band 0.70 eV wide at half its height in the cold, and 0.70 eV at 300 K. The two states' parabolas cross 1.8 eV up, which is the classical barrier to capture without light. Any error in HSE06's gap passes into these energies.", "At a charge of −1 at least one starting structure didn't settle, or rearranged the whole cell, and is left out. It didn't settle on every site, so a lower one may have been missed.", "At a charge of 0 the electron is loosely trapped. In our tests such ones came out up to 1.1 eV deeper than in HSE06, so that charge's energy and levels aren't settled. That charge may be the lowest in mid-gap, so the energy there isn't settled.", "These numbers aren't settled, and are only for information. The charges that came out stable are +1, 0 and −1. With the Fermi level at the valence-band top, the formation energy came out at 2.18 eV at a charge of 0. A localised carrier's energy is from an orbital of the distorted cell without it, and moves with its band edge from r²SCAN to HSE06. Counted from the valence-band top, the runs put the level (+1/0) at 2.53 eV and the level (0/−1) at 3.28 eV. In mid-gap the formation energy came out at 1.44 eV.", "With the Fermi level less than 0.35 eV above the valence-band top its energy is below zero, so it would form until it had pushed the Fermi level back. No growth is in equilibrium with so unstable a crystal. Its own atoms' chemical potentials are on average 0.18 eV higher than those that are used, and one element's may be many times that, which would shift the formation energies, but not the levels.", "Only the nearest neighbours are listed, so longer bonds may be left out. HSE06 often makes so wide a gap too narrow, by a few tenths of an eV or, in the widest, by over 2 eV, so levels may lie further from one edge or both than is given, and one just inside the true gap may be missed. The edges' error also passes into the formation energies of charged states, and of those with a shallow or localised carrier."], "on_the_method": {"known_error": "This sort of defect wasn't checked systematically, but donors' levels deeper than 0.1 eV were 0.4 eV from measured ones on average, and anion vacancies' 0.6 eV; formation energies were 0.5 eV off for Schottky and Frenkel pairs, nearly all in halides, and a like calculation of neutral oxygen vacancies was 0.8 eV off."}}, "run_times": {"this_property": ["Our DFT code, r²SCAN single point, 2 runs (37 atoms): 8 s (24 k-points) and 15 s (108 k-points) on 16 vCPUs (AMD EPYC).", "Our DFT code, r²SCAN single point with band energies, 3 runs (37 atoms, 24 k-points): from 8 s (bands at 15 k-points) to 13 s (bands at 94 k-points) on 16 vCPUs (AMD EPYC), summing to 30 s.", "Our DFT code, HSE06 single point with band energies (37 atoms, 24 k-points, bands at 4 k-points): 4.9 min on 16 vCPUs (AMD EPYC).", "Our DFT code, r²SCAN single point with band energies (37 atoms, 56 k-points, bands at 4 k-points): 7 s on 16 vCPUs (AMD EPYC).", "Our DFT code, r²SCAN DFPT Γ-point phonons, permittivity and Born charges with their ground state (37 atoms, 42 k-points, further k-points of its own for the field's response): 89 s on 16 vCPUs (AMD EPYC).", "pydefect, finite-size charge corrections, 15 runs: 2 to 8 s each on 4 vCPUs (AMD EPYC), summing to 54 s.", "Its runs, timed or not, include those on the perfect crystal, and any on an element, but not those behind its hull of competing phases."]}}